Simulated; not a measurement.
{"formula": "Cu3CdTi4O12", "space_group": "Im-3", "property": "Bader charges", "method": {"name": "r²SCAN+U (U = 3 eV on Cu and 1.4 eV on Ti), with Bader's analysis of the density", "program": "our DFT code", "known_error": "In our tests on over 100 crystals, our DFT code's and VASP's mean charges of an element differed by 0.01 e in the median, and by about 0.3 e at most, in perchlorates, where our DFT code's match a calculation with all the electrons."}, "notes": ["A Bader charge is not an oxidation state: in a salt it's usually smaller, and in an alloy it also counts how the atoms share the space.", "Our own script averages the atoms' charges, and gives any maximum of the density on a bond between two like atoms of a non-metal or metalloid to those atoms.", "The remaining notes are on the crystal's structure and ground state.", "In our tests on ten oxides and oxychlorides of divalent Cu, the gap in r²SCAN with a U missed measured ones by 0.4 eV on average, and was from 1.0 too narrow to 0.4 too wide.", "r²SCAN+U can choose the wrong magnetic order, or give one to a crystal that really has none."], "values": {"mean_charges_e": {"Cu": 1.23, "Cd": 1.38, "Ti": 2.41, "O": -1.22}, "mean_basin_volumes_Å3": {"Cu": 9.5, "Cd": 13.1, "Ti": 6.7, "O": 11.2}}, "structure": {"cell": {"a": 7.397}, "sites": [["Cu", "6b", 0, 0.5, 0.5], ["Cd", "2a", 0, 0, 0], ["Ti", "8c", 0.25, 0.25, 0.25], ["O", "24g", 0, 0.179, 0.3042]], "relaxed_in": "r²SCAN+U (U = 3 eV on Cu and 1.4 eV on Ti)", "starting_structure": "a measured one from the Crystallography Open Database"}, "ground_state": {"method": "r²SCAN+U", "program": "our DFT code", "energy_above_hull_meV_per_atom": 25, "magnetic_order": "antiferromagnetic"}, "run_times": {"this_property": ["Our DFT code, r²SCAN+U single point with Bader charges (40 atoms, 108 k-points, spin-polarised): 27 s on 16 vCPUs (AMD EPYC)."]}}